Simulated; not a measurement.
{"formula": "TiRuRhPt", "space_group": "Pmmm", "property": "electric field gradients and quadrupole couplings", "method": {"name": "r²SCAN", "program": "dft", "known_error": "These runs use's own PAW data, which differ from the ground state's."}, "notes": ["The gradients are for atoms at rest. Vzz is the tensor's principal value of largest size. A coupling is the size of eQVzz/h, for the isotope's tabulated quadrupole moment Q (Stone, IAEA, INDC(NDS)-0833, 2021).", "Spin–orbit coupling is left out, which can move the gradients at and beside Pt. In our tests it moved some heavy elements' by next to nothing, and Bi's in Bi₂Se₃ by over half.", "We haven't compared a gradient at Pt with measurement, so the known error doesn't cover it."], "caution": "Some of these results are doubtful; see the notes after them.", "structure": {"cell": {"a": 3.813, "b": 3.829, "c": 3.905}, "sites": [["Ti", "1a", 0, 0, 0], ["Ru", "1f", 0.5, 0.5, 0], ["Rh", "1d", 0.5, 0, 0.5], ["Pt", "1g", 0, 0.5, 0.5]], "relaxed_in": "r²SCAN", "starting_structure": "a calculated one from the Alexandria database"}, "values": {"sites": {"Ti": {"Vzz_1e21_V_per_m2": 0.55, "asymmetry": 0.45, "isotope": "49Ti", "quadrupole_coupling_size_MHz": 3.27, "highest_NQR_line_MHz": 0.686}, "Ru": {"Vzz_1e21_V_per_m2": -2.62, "asymmetry": 0.86, "isotope": "101Ru", "quadrupole_coupling_size_MHz": 29.2, "highest_NQR_line_MHz": 7.9}, "Rh": {"Vzz_1e21_V_per_m2": -2.48, "asymmetry": 0.65}, "Pt": {"Vzz_1e21_V_per_m2": -6.25, "asymmetry": 0.3, "Vzz_axis": "along a"}}}, "ground_state": {"method": "r²SCAN", "program": "dft", "energy_above_hull_meV_per_atom": 55, "magnetic_order": "none"}, "notes_on_the_results": {"notes": ["By Löwdin's projections in the DFT code, Pt's d orbitals hold 8.82 electrons, and dxy + dx²−y² − (dxz + dyz)/2 − dz² is +0.03, with z along the axis of Vzz. These counts move charge from anions to cations, so they compare only between sites with like neighbours, and to about 0.03 electron. A positive imbalance makes Vzz more positive, but uneven p orbitals, which aren't counted, often outweigh it.", "The gradient at Pt is what is left of large parts that cancel.", "At Ti, Ru and Rh, a coarser mesh of k-points may change the gradient by up to a quarter, or by 0.04 × 10²¹ V/m² where it is small.", "Where the asymmetry is near 1, Vzz's sign and axis say little."]}, "run_times": {"this_property": ["r²SCAN single point with electric field gradients (4 atoms, 17,640 k-points): 5.8 min on 4 vCPUs (Intel Xeon).", "r²SCAN single point with electric field gradients on a coarser k-mesh as a check (4 atoms, 6,750 k-points): 44 s on 4 vCPUs (Intel Xeon).", "r²SCAN single point (4 atoms, 3,456 k-points): 35 s on 4 vCPUs (AMD EPYC).", "Together these used 29 vCPU-minutes."]}}